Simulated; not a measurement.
{"formula": "Ce2MnN3", "space_group": "Immm", "property": "altermagnetism and spin splitting", "method": {"name": "r²SCAN", "program": "dft", "known_error": "Its classing of a given order agreed with a second analysis for all 137 antiferromagnets in our tests, so it is as sure as the calculated order and structure."}, "notes": ["The remaining notes are on the crystal's structure and ground state.", "r²SCAN leaves the 4f electron of trivalent Ce at the Fermi level, which can make an insulator a metal. A partly filled 4f shell has several states in r²SCAN, and a calculation can end in one that is up to 0.1 eV per atom above the lowest.", "r²SCAN can give a metal moments that are too large, or that the real one lacks, and can choose the wrong order."], "values": {"is_altermagnet": false, "largest_spin_moment_within_a_sphere_μB": 2.58}, "structure": {"cell": {"a": 3.492, "b": 3.786, "c": 12.468}, "sites": [["Ce", "4i", 0, 0, 0.353], ["Mn", "2a", 0, 0, 0], ["N", "2d", 0.5, 0, 0.5], ["N", "4i", 0, 0, 0.1628]], "relaxed_in": "r²SCAN", "starting_structure": "a measured one from the Crystallography Open Database"}, "ground_state": {"method": "r²SCAN", "program": "dft", "energy_above_hull_meV_per_atom": 0, "magnetic_order": "antiferromagnetic"}, "notes_on_the_results": {"notes": ["In the calculated order, spins are parallel out to 3.49 Å, and opposed in all of the Mn–Mn pairs at 3.79 Å and in all at 5.15 Å. The real crystal's pattern can be another.", "It isn't an altermagnet, since a translation takes one spin's atoms to the other's, which makes the two spins' bands the same at every k-point. None of the orders that were searched is one."]}}